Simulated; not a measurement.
{"formula": "TiNbAuGa", "space_group": "Pmmm", "property": "magnetic ground state among collinear orders", "method": {"name": "r²SCAN", "program": "dft", "known_error": "On metals with no moment on V to Ni or in an f shell in our tests, it told rightly whether a magnet has a net moment or is an antiferromagnet in 4 of 7, gave moments to 7 of 18 that have no magnetic order, and made weak magnets' moments several times too large. Its competing phases and elements may have used any of our builds. Put on one zero, their energies agreed within 0.13 meV per atom in nine of ten, but about one magnetic run in fifty ended in another state."}, "notes": ["The moments are spins alone, and a site's is that within a sphere whose radius is about 0.4 of its atom's shortest bond.", "The values with spin–orbit coupling rest on a further run, with no atom moved and the spins started along c. All the others leave it out."], "caution": "Some of these results are doubtful; see the notes after them.", "structure": {"cell": {"a": 3.848, "b": 4.079, "c": 4.2}, "sites": [["Ti", "1a", 0, 0, 0], ["Nb", "1d", 0.5, 0, 0.5], ["Au", "1f", 0.5, 0.5, 0], ["Ga", "1g", 0, 0.5, 0.5]], "relaxed_in": "r²SCAN", "starting_structure": "a calculated one from the Alexandria database"}, "values": {"magnetic_order": "antiferromagnetic", "kind_of_order_is_decided_in_this_method": true, "net_moment_μB_per_formula_unit": 0.0, "site_moments_μB": {"Ti": [0.44, -0.44]}, "with_spin_orbit": {"sizes_of_spin_moments_μB": {"Ti": 0.43}}, "without_it_on_the_same_k_points": {"sizes_of_spin_moments_μB": {"Ti": 0.46}}, "list_of_orders": [{"order": "the ground state's order (spins opposed in all of the Ti–Ti pairs at 3.83 Å and none at 4.09 Å)", "energy_meV_per_magnetic_atom": -8.2}, {"order": "spins opposed in all of the Ti–Ti pairs at 3.83 Å and all at 4.09 Å", "energy_meV_per_magnetic_atom": -1.7}, {"order": "no moments", "energy_meV_per_magnetic_atom": 0}]}, "ground_state": {"method": "r²SCAN", "program": "dft", "energy_above_hull_meV_per_atom": 84}, "notes_on_the_results": {"notes": ["By their coarse meshes of k-points, the list's energies can be several meV off.", "Spins are opposed in all of the Ti–Ti pairs at 3.85 Å and in none at 4.08 Å. The spins form alternating (100) layers, 3.8 Å apart. Only some starts reach its moments, and DFT often gives such a metal moments that the real one lacks, so this one's may not be real.", "This is the lowest state found from 11 collinear starts. The list's distances and energies, per Ti, are from rougher runs with fewer k-points, on the structure relaxed from parallel spins. With the two compared states relaxed and with the full k-points, this state lies 7.7 meV per Ti below the state without moments."]}}